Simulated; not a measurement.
{"formula": "YPd4Ga6", "space_group": "P-6m2", "property": "electric field gradients and quadrupole couplings", "method": {"name": "r²SCAN", "program": "our DFT code", "known_error": "In our tests on 74 crystals, 83 quadrupole couplings of various elements lay typically 10% from the measured ones, and within 25% four times in five, though small ones can be far off."}, "notes": ["The gradients are for atoms at rest. Vzz is the tensor's principal value of largest size. A coupling is the size of eQVzz/h, for the isotope's tabulated quadrupole moment Q (Stone, IAEA, INDC(NDS)-0833, 2021). A site's number counts its element's sites in the structure's order."], "caution": "Some of these results are doubtful; see the notes after them.", "values": {"sites": {"Y": {"Vzz_1e21_V_per_m2": -4.17, "asymmetry": 0.0}, "Pd1": {"Vzz_1e21_V_per_m2": -4.12, "asymmetry": 0.0, "isotope": "105Pd", "quadrupole_coupling_size_MHz": 65.8, "highest_NQR_line_MHz": 19.7}, "Pd2": {"Vzz_1e21_V_per_m2": -3.1, "asymmetry": 0.4, "isotope": "105Pd", "quadrupole_coupling_size_MHz": 49.4, "highest_NQR_line_MHz": 14.4}, "Ga1": {"Vzz_1e21_V_per_m2": -3.6, "asymmetry": 0.19, "Vzz_axis": "along c", "isotope": "69Ga", "quadrupole_coupling_size_MHz": 14.9, "highest_NQR_line_MHz": 7.48}, "Ga2": {"Vzz_1e21_V_per_m2": 1.56, "asymmetry": 0.63, "Vzz_axis": "along c", "isotope": "69Ga", "quadrupole_coupling_size_MHz": 6.43, "highest_NQR_line_MHz": 3.42}}}, "structure": {"cell": {"a": 7.301, "c": 3.993}, "sites": [["Y", "1a", 0, 0, 0], ["Pd", "1c", "1/3", "2/3", 0], ["Pd", "3k", 0.7985, 0.2015, 0.5], ["Ga", "3j", 0.5346, 0.4654, 0], ["Ga", "3k", 0.1971, 0.8029, 0.5]], "relaxed_in": "r²SCAN", "starting_structure": "a calculated one from the Alexandria database"}, "ground_state": {"method": "r²SCAN", "program": "our DFT code", "energy_above_hull_meV_per_atom": 58, "magnetic_order": "none"}, "notes_on_the_results": {"notes": ["At Ga2, a coarser mesh of k-points changes the gradient by 8%.", "By Löwdin's projections, Ga1's p orbital along the axis of Vzz holds 0.75 electrons, and the two across it 0.69 each on average; Ga2's p orbital along the axis of Vzz holds 0.71 electrons, and the two across it 0.72 each on average. These counts move charge from anions to cations, so they compare only between sites with like neighbours, and to about 0.03 electron. In our tests an imbalance of under 0.2 electron followed the gradient poorly.", "The gradient at Pd1 and Pd2 is what is left of large parts that cancel. In our repeats of gradients over 0.3 × 10²¹ V/m² that passed our other checks, our DFT code's and VASP's sizes differed by over a quarter at 3 of 36 sites of Pd and 12 of 55 of Pt.", "At Y, Pd1 and Pd2, a coarser mesh of k-points may change the gradient by up to a quarter, or by 0.04 × 10²¹ V/m² where it is small."]}, "run_times": {"this_property": ["Our DFT code, r²SCAN single point with electric field gradients (11 atoms, 1,296 k-points): 17 s on 16 vCPUs (AMD EPYC).", "Our DFT code, r²SCAN single point with electric field gradients (11 atoms, 637 k-points): 24 s on 4 vCPUs (AMD EPYC).", "Our DFT code, r²SCAN single point (11 atoms, 637 k-points): 69 s on 4 vCPUs (Intel Xeon).", "Together these used 11 vCPU-minutes."]}}